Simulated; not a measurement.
{"film": "amorphous Ga₂O₃", "defect": "one H in an oxygen vacancy", "method": "Plane-wave PAW DFT in VASP 6.6.1, with the potentials In_d, Ga_d_GW, Zn, O and H, at 450 eV, in a periodic amorphous cell of about 72 metal atoms, made self-consistent at the one k-point (¼, ¼, ¼). Each run begins with a rough one in PBEsol, which in a charged cell gives a BRMIX warning, as it starts from neutral atoms. Every run is a single point at a structure that r²SCAN relaxed in our DFT code, in a cell that a learned potential had quenched. A defect's structure is a minimum from a search about one site. It needn't be the lowest there, nor its charge the stable one. The cell has one defect for about 100 O, and a uniform background cancels any charge. Its O are matched to the perfect film's by the least movement, which also names any vacant site, and a distance from the defect is from the nearest of that site and its H. r²SCAN and LAK are meta-GGAs, and HSE06 is a screened hybrid. A hyperfine coupling, as ESR or ENDOR sees it, is between the cell's one unpaired electron and a nucleus, with the atoms at rest, scalar relativity and no spin–orbit coupling. It has an isotropic (Fermi contact) part and a dipolar one, and its principal values include both. The core's polarisation is included for O, and left out for the metals. The nuclear g-factors are 5.586 for ¹H, −0.758 for ¹⁷O, 1.231 for ¹¹⁵In, 1.344 for ⁶⁹Ga and 0.350 for ⁶⁷Zn, from PySCF's table. An atom's spin is that within its own sphere, so the atoms' spins add up to less than one, and H's small sphere holds only about 37% of a neutral H atom's. The spread is the share of the atoms over which the spin lies, by the participation ratio of their spins' sizes. The pattern's standard deviation is that in field of all the ESR lines together, resolved splittings included, from the couplings of all the cell's In, Ga and H, taken as those isotopes, over all directions, at a g of 2 and in a much greater field. It isn't one line's width, and where one nucleus gives most of it, ESR may see separate lines. In, Ga and Zn count as bonded to O within 2.65, 2.35 and 2.5 Å, and to H within 2.45, 2.2 and 2.25, and H to O within 1.3.", "film's_making": "The film is modelled by 8 cubic, periodic and stoichiometric cells of 180 atoms, with no surface and no hydrogen of their own. A learned potential cooled each from a melt, at 10 K/ps from 1,900 to 700 K, at no pressure. r²SCAN relaxed the cells to zero pressure, though a cube keeps a shear stress of about 1 GPa, and aged them: it put a vacancy (neutral, and +2) or a proton at each O, or a hydride beside each metal atom, relaxed, undid that and relaxed again, and kept any form that was over 0.04 eV lower with no O–O or metal–metal bond. A wider search can still find lower ones. A sputtered or ALD film isn't made so, and its structure may differ.", "known_errors": "Such a form is almost never the stable one, and many sites have none. Of about 2,100, 99% lay over the mean of the two neighbouring charges in HSE06, and a neutral H atom by 1.7 to 3.2 eV. In eight small radicals in r²SCAN, each element's largest principal values were on average within 3% of those of PySCF with all electrons. In another, whose spin lies in a p orbital of O, r²SCAN's isotropic part there was 50% too large, and HSE06's 4%. At a Zn with spin in its d shell, the core's term that is left out can exceed the isotropic coupling. In six defects' cells in r²SCAN, four k-points moved the largest isotropic coupling by at most 3%, though in three the gap closed, so a larger cell, which wasn't tried, might not hold the electron so. LAK's and HSE06's values are at r²SCAN's structure, and would differ at their own. No second code has repeated a film.", "lab_check": "Against the largest principal values at ten nuclei, of interstitial Zn in ZnSe, H in CaF₂, muonium in MgO and the radicals ZnH, GaO and InO, HSE06's median miss was 5%, with eight within 30%, which passes our bars of 15% and three quarters. r²SCAN's was 5%, and LAK's 6%. But the only Ga and In among them, in GaO and InO, were 46 and 68% too small in HSE06, 30 and 44% in r²SCAN, and 10 and 12% in LAK. We found no measured coupling of a vacancy, or in a film.", "series": "Hyperfine couplings: single H atoms in oxygen vacancies in amorphous Ga₂O₃", "cell": {"name": "cell 4, site 179, from a later search", "atoms_with_no_defect": "Ga72 O108", "side_Å": 12.82, "film's_density_g/cm³": 5.26}, "charge": "0", "hydrogen_is": "H on metal", "metals_about_the_vacant_site_in_the_perfect_film": "Ga3", "atoms_within_4_Å_of_the_defect_or_described_below,_by_their_numbers_in_this_cell,_xyz_in_Å": "the vacant site: -1.70 0.72 0.47; H 179: 0.00 0.00 0.00; Ga 47: -0.26 0.29 -1.51; Ga 66: -3.25 0.40 1.11; Ga 8: 0.29 0.77 2.35; O 75: 0.43 -1.05 2.24; O 127: -2.57 -1.18 2.04; O 167: -0.63 2.18 -1.54; O 174: 0.31 2.30 1.41; Ga 34: 0.57 -2.45 1.03; O 103: -1.29 -1.17 -2.16; O 150: 1.75 -2.20 -0.38; O 120: -4.17 -0.63 -0.16; O 140: 1.00 -0.30 -2.77; O 164: 2.88 0.94 -0.01; O 72: -1.00 -2.92 0.18; Ga 10: 2.98 -0.82 0.09; Ga 22: 0.00 3.29 -0.23; O 122: -1.12 0.74 3.59; O 171: -4.22 1.34 2.55; Ga 62: 2.30 2.26 1.19; O 166: -3.53 2.10 -2.11; O 128: 2.16 1.09 2.74; Ga 69: -1.76 -1.01 3.71; O 89: -3.45 3.95 0.82; Ga 5: -1.09 -3.12 -1.71; O 123: -5.12 2.17 0.21; O 165: 1.85 3.30 -0.34; Ga 6: -4.09 3.45 -0.93; Ga 43: -3.36 -2.82 1.80; Ga 20: -4.25 0.77 4.30; Ga 49: -6.03 -0.75 -0.12", "about_this_form": ["A wider search in r²SCAN has since found a lower form at this site and charge."], "electrons": "one more than O²⁻, OH⁻, H⁻ and H₂ need", "spin's_spread": {"r²SCAN": 0.016, "LAK": 0.017, "HSE06": 0.015}, "atom_with_the_most_spin_in_its_sphere": {"r²SCAN": "Ga 66", "LAK": "Ga 66", "HSE06": "Ga 66"}, "nuclei,_which_are_any_H_and_the_atoms_with_the_most_spin_or_contact_density": [{"nucleus": "¹H of atom 179", "neighbours_(and_how_many_O_each_metal_has)": "Ga at 1.56 Å (3 O); nearest O at 2.51 and 2.71 Å", "spin_in_s,_p_and_d": {"r²SCAN": "0.005 0.000 0.000", "LAK": "0.006 0.000 0.000", "HSE06": "0.004 0.000 0.000"}, "isotropic_coupling_MHz": {"r²SCAN": 20.2, "LAK": 23.5, "HSE06": 15.5}, "principal_values_MHz": {"r²SCAN": [17.7, 18.2, 24.8], "LAK": [21.1, 21.5, 27.9], "HSE06": [12.9, 13.3, 20.4]}}, {"nucleus": "⁶⁹Ga of atom 66", "neighbours": "O at 1.88, 1.95 and 1.98 Å; nearest metal Ga at 3.16 Å", "from_the_defect_Å": 1.7, "in_the_perfect_film": "O at 1.84, 1.84, 1.89 and 1.90 Å; nearest metal Ga at 3.17 Å", "moved_from_there_Å": 0.24, "spin_in_s,_p_and_d": {"r²SCAN": "0.244 0.126 0.000", "LAK": "0.246 0.121 -0.002", "HSE06": "0.252 0.124 0.004"}, "isotropic_coupling_MHz": {"r²SCAN": 4853, "LAK": 4979, "HSE06": 4952}, "principal_values_MHz": {"r²SCAN": [4777, 4778, 5005], "LAK": [4899, 4899, 5138], "HSE06": [4875, 4875, 5105]}}, {"nucleus": "¹⁷O of atom 171", "neighbours_(and_how_many_O_each_metal_has)": "Ga at 1.84 Å (4 O), Ga at 1.92 Å (5 O), Ga at 1.98 Å (3 O)", "from_the_defect_Å": 3.33, "in_the_perfect_film": "Ga at 1.86 Å (4 O), Ga at 1.90 Å (4 O), Ga at 1.94 Å (5 O)", "moved_from_there_Å": 0.14, "spin_in_s,_p_and_d": {"r²SCAN": "0.010 0.051 0.000", "LAK": "0.010 0.054 0.000", "HSE06": "0.010 0.050 0.000"}, "isotropic_coupling_MHz": {"r²SCAN": -92, "LAK": -92, "HSE06": -93}, "principal_values_MHz": {"r²SCAN": [-81, -82, -113], "LAK": [-81, -82, -112], "HSE06": [-82, -82, -114]}}, {"nucleus": "¹⁷O of atom 120", "neighbours_(and_how_many_O_each_metal_has)": "Ga at 1.86 Å (4 O), Ga at 1.88 Å (3 O), Ga at 1.95 Å (5 O)", "from_the_defect_Å": 2.89, "in_the_perfect_film": "Ga at 1.84 Å (4 O), Ga at 1.88 Å (4 O), Ga at 1.98 Å (5 O)", "moved_from_there_Å": 0.31, "spin_in_s,_p_and_d": {"r²SCAN": "0.009 0.047 0.000", "LAK": "0.009 0.050 0.000", "HSE06": "0.009 0.045 0.000"}, "isotropic_coupling_MHz": {"r²SCAN": -79.6, "LAK": -80.1, "HSE06": -80.2}, "principal_values_MHz": {"r²SCAN": [-69.6, -70.0, -99.3], "LAK": [-70.1, -70.6, -99.6], "HSE06": [-70.5, -70.8, -99.4]}}, {"nucleus": "⁶⁹Ga of atom 43", "neighbours": "O at 1.82, 1.84, 1.87 and 1.87 Å; nearest metal Ga at 3.09 Å", "from_the_defect_Å": 4.13, "in_the_perfect_film": "O at 1.82, 1.83, 1.87 and 1.88 Å; nearest metal Ga at 3.06 Å", "moved_from_there_Å": 0.13, "spin_in_s,_p_and_d": {"r²SCAN": "0.004 0.003 0.001", "LAK": "0.004 0.003 0.001", "HSE06": "0.004 0.003 0.001"}, "isotropic_coupling_MHz": {"r²SCAN": 77.7, "LAK": 70.5, "HSE06": 67.5}, "principal_values_MHz": {"r²SCAN": [75.1, 75.6, 82.6], "LAK": [67.8, 68.2, 75.7], "HSE06": [64.9, 65.4, 72.3]}}, {"nucleus": "⁶⁹Ga of atom 20", "neighbours": "O at 1.81, 1.84, 1.84 and 1.88 Å; nearest metal Ga at 3.10 Å", "from_the_defect_Å": 4.6, "in_the_perfect_film": "O at 1.82, 1.84, 1.86 and 1.86 Å; nearest metal Ga at 3.08 Å", "moved_from_there_Å": 0.16, "spin_in_s,_p_and_d": {"r²SCAN": "0.003 0.003 0.001", "LAK": "0.003 0.003 0.001", "HSE06": "0.003 0.003 0.001"}, "isotropic_coupling_MHz": {"r²SCAN": 66.4, "LAK": 57.4, "HSE06": 60.6}, "principal_values_MHz": {"r²SCAN": [63.6, 64.2, 71.3], "LAK": [54.6, 55.1, 62.6], "HSE06": [57.8, 58.5, 65.4]}}, {"nucleus": "⁶⁹Ga of atom 49", "neighbours": "O at 1.81, 1.85, 1.86 and 1.86 Å; nearest metal Ga at 2.76 Å", "from_the_defect_Å": 4.61, "in_the_perfect_film": "O at 1.81, 1.84, 1.86 and 1.88 Å; nearest metal Ga at 2.81 Å", "moved_from_there_Å": 0.31, "spin_in_s,_p_and_d": {"r²SCAN": "0.002 0.002 0.001", "LAK": "0.002 0.002 0.001", "HSE06": "0.002 0.002 0.001"}, "isotropic_coupling_MHz": {"r²SCAN": 38.9, "LAK": 36.1, "HSE06": 32.5}, "principal_values_MHz": {"r²SCAN": [36.8, 37.0, 42.8], "LAK": [33.9, 34.1, 40.4], "HSE06": [30.5, 30.7, 36.3]}}], "ESR_pattern's_standard_deviation_mT": {"whole": {"r²SCAN": 193.9, "LAK": 199.0, "HSE06": 197.9}, "without_the_nucleus_that_adds_most": {"r²SCAN": 4.9, "LAK": 4.4, "HSE06": 4.3}}, "run_times": ["r²SCAN single point with spin, and hyperfine couplings, in VASP (180 atoms): 1,224 s on 16 vCPUs (Intel Xeon).", "LAK single point with spin, and hyperfine couplings, in VASP (180 atoms): 1,707 s on 16 vCPUs (Intel Xeon).", "HSE06 single point with spin, and hyperfine couplings, in VASP (180 atoms): 3,855 s on 32 vCPUs (AMD EPYC)."]}